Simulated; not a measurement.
{"formula": "SrLaSbTe", "space_group": "R3m", "property": "band gap", "method": {"name": "HSE06, without phonons or spin–orbit coupling, but for the values that name the coupling", "program": "dft", "known_error": "In our tests on 27 semiconductors to which it gave under 1 eV, HSE06 missed the measured gap by 0.2 eV on average."}, "notes": ["The change that spin–orbit coupling makes to the gap is from HSE06 made self-consistent with it.", "In our tests on 16 gaps under 4 eV, HSE06 with the coupling was 0.2 eV narrower than measured on average, and it can be 1 eV narrower in an ionic crystal.", "Coordinates of k are in the reciprocal axes of the conventional cell."], "values": {"band_gap_eV": 0.91, "gap_type": "indirect", "valence_top_at": "Γ", "conduction_bottom_at": "zone-boundary point k = (0, 0.5, 1)", "least_direct_gap_eV": 1.46, "least_direct_gap_at": "zone-boundary point k = (0, 0.5, 1)", "band_gap_with_spin_orbit_eV": 0.68, "least_direct_gap_with_spin_orbit_eV": 1.34}, "structure": {"cell": {"a": 4.674, "c": 22.954}, "sites": [["Sr", "3a", 0, 0, 0], ["La", "3a", 0, 0, 0.4928], ["Sb", "3a", 0, 0, 0.7514], ["Te", "3a", 0, 0, 0.2448]], "relaxed_in": "r²SCAN+rVV10", "starting_structure": "a calculated one from the Alexandria database"}, "ground_state": {"method": "r²SCAN+rVV10", "program": "dft", "energy_above_hull_meV_per_atom": 66, "band_gap_eV": 0.75, "band_gap_with_spin_orbit_eV": 0.55, "magnetic_order": "none"}, "run_times": {"this_property": ["HSE06 single point with band energies (4 atoms, 108 k-points, bands at 1 k-point): 10 s on 16 vCPUs (AMD EPYC).", "HSE06 single point (4 atoms, 36 k-points): 7 s on 16 vCPUs (AMD EPYC).", "HSE06+SOC single point (4 atoms, 36 k-points): 24 s on 16 vCPUs (AMD EPYC).", "Together these used 11 vCPU-minutes."]}}